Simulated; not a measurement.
{"formula": "RbUOS2", "space_group": "P2_1/m", "property": "refractive index and optical absorption", "method": {"name": "r²SCAN+rVV10 by independent particles, moved to HSE06's gap, without excitons, local fields, phonons or spin–orbit coupling", "program": "dft", "known_error": "We have no test on magnets, and in our tests on 54 other crystals with direct gaps over 1.2 eV, it missed the refractive index measured below the gap by 3% on average."}, "notes": ["Spin–orbit coupling, which is left out, splits a partly filled f shell, and may change the gap and this spectrum markedly.", "The onsets share the error of HSE06's gap. We have no test on such magnets, and in our tests on four magnetic dioxides of actinides HSE06 missed the measured gap by 0.3 eV on average.", "The remaining notes are on the crystal's structure and ground state.", "A partly filled 5f shell has several states in r²SCAN, and a calculation can end in one that is up to 0.1 eV per atom above the lowest, with another gap and another ranking of the magnetic orders.", "The ground state's moments on uranium are the spins alone, without the orbital moments that spin–orbit coupling brings. The real moments on uranium, and their order, may be quite different, or they may vanish.", "r²SCAN puts the filled 5f levels of uranium too high and the empty ones too low, so the real gap may be much wider than r²SCAN's.", "With spin–orbit coupling a gap in r²SCAN+rVV10 is usually too narrow, so it needn't be nearer the real one than the gap without.", "r²SCAN+rVV10 can choose the wrong magnetic order, or give one to a crystal that really has none."], "caution": "Some of these results are doubtful; see the notes after them.", "values": {"refractive_index_at_long_wavelengths": 2.03, "electronic_permittivity": 4.11, "refractive_index_at_589_nm": 2.1, "refractive_index_at_589_nm_by_polarisation": {"at 32° from a": 1.95, "at 47° from c": 2.09, "along b": 2.23}, "birefringence_at_long_wavelengths": 0.238, "birefringence_at_589_nm": 0.285, "abbe_number": 20, "onset_of_direct_absorption_at_1_per_μm_eV": 3.12, "onset_above_band_gap_eV": 0.11, "onset_of_direct_absorption_at_10_per_μm_eV": 4.47, "direct_absorption_at_589_nm_per_μm": 0, "efficiency_of_an_ideal_solar_cell_0.5_μm_thick_by_direct_absorption_percent": 1.6}, "structure": {"cell": {"a": 7.606, "b": 4.105, "c": 8.802, "beta": 104.98}, "sites": [["Rb", "2e", 0.1936, 0.25, 0.3166], ["U", "2e", 0.3133, 0.25, 0.8253], ["O", "2e", 0.063, 0.25, 0.7674], ["S", "2e", 0.6565, 0.25, 0.3598], ["S", "2e", 0.678, 0.25, 0.9591]], "relaxed_in": "r²SCAN+rVV10", "starting_structure": "a calculated one from the Alexandria database"}, "ground_state": {"method": "r²SCAN+rVV10", "program": "dft", "energy_above_hull_meV_per_atom": 56, "magnetic_order": "antiferromagnetic"}, "notes_on_the_results": {"notes": ["Every transition is moved up by 2.05 eV, which makes the least direct gap 3.08 eV, as in HSE06. The band gap in HSE06 is 3.01 eV, and without phonons nothing is absorbed between the two.", "The transition across r²SCAN+rVV10's least direct gap is forbidden or nearly so: its Kane energy 2|p|²/m is under 0.01 eV. No transition at that point up to 3.0 eV higher has a mean Kane energy of 1 eV.", "Some polarisation reaches 1 per μm at 3.10 eV, and at 4.23 eV all of them do, a spread of 1.14 eV. The first polarisation lies at 32° from b and the last at 29° from a, 83° apart. In between, the strongest absorption falls back to 0.00 per μm, at 3.48 eV.", "Up to 10 eV, the mean ε₂, smoothed by 0.1 eV, has peaks of 3.9 at 4.8 eV, 4.3 at 5.3 eV and 4.6 at 8.7 eV.", "Sunlight (AM1.5G) offers 1.8 mA/cm² above the band gap of 3.01 eV, of which a film 500 nm thick on a mirror, with no reflection at its front, absorbs 0.6 by direct transitions. With only the radiative loss of a perfect absorber with that gap, a film's efficiency would be 1.6%. That is as uncertain as the absorption near the edge.", "The shift exceeds the gap that it corrects, so the strength of the absorption near the edge is uncertain. Where that absorption is strong, the index is uncertain too, even at long wavelengths. In a magnet one shift for all transitions is crude, and those within an ion's own shell, which colour many such crystals, are missing. With uranium, spin–orbit coupling could lower the edge by anything from almost nothing to about 1.2 eV, and no value from this spectrum is corrected for that. If p, d or f levels of uranium form a band edge, spin–orbit coupling mixes them, which can brighten a weak or forbidden transition, though not one that parity forbids, and can shrink the spread between polarisations. r²SCAN+rVV10 misplaces the f levels of uranium, so the transitions from or to them are unreliable."]}, "run_times": {"this_property": ["HSE06 single point with band energies, 2 runs (20 atoms, 18 k-points, bands at 6 k-points, spin-polarised): 7.2 to 11 min each on 32 vCPUs (Intel Xeon).", "PBEsol+U single point, with its SCF unconverged (20 atoms, 6 k-points, spin-polarised): 77 s on 4 vCPUs (Intel Xeon).", "PBEsol+U single point, 2 runs (20 atoms, 6 k-points, spin-polarised): 28 s to 2.2 min each on 4 vCPUs (Intel Xeon).", "PBEsol+U search for the lowest filling of the orbitals (20 atoms, 6 k-points, spin-polarised, light settings): 4.4 min on 4 vCPUs (Intel Xeon).", "r²SCAN+rVV10 single point with independent-particle optics, 2 runs (20 atoms, 72 k-points, spin-polarised): 3.4 min (1 k-point for the optics, 79 empty bands) and 26 min (144 empty bands, k·p interpolation between the k-points) on 16 vCPUs.", "Together these used 18 vCPU-hours."]}}